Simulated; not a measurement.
{"formula": "Co(SO4)2", "space_group": "P1", "property": "magnetic ground state among collinear orders", "method": {"name": "r²SCAN+U (U = 2.3 eV on Co)", "program": "dft", "known_error": "On oxides and halides with a U in our tests, it told rightly whether a magnet has a net moment or is an antiferromagnet in 158 of 184, missed measured ordered moments by 0.3 μB on average, and gave an order to 10 of 11 that really have none. Its competing phases and elements may have used any of our builds. Put on one zero, their energies agreed within 0.13 meV per atom in nine of ten, but about one magnetic run in fifty ended in another state."}, "notes": ["The moments are spins alone, and a site's is that within a sphere whose radius is about 0.4 of its atom's shortest bond.", "A label such as Co2 counts that element's sites, in the structure's order.", "In our tests on oxides, the gap in r²SCAN with a U missed measured ones by 0.5 eV on average, and was about as often too wide as too narrow.", "With a U, an order of the d orbitals can distort a crystal far more than it really does."], "caution": "Some of these results are doubtful; see the notes after them.", "values": {"magnetic_order": "ferrimagnetic", "kind_of_order_is_decided_in_this_method": false, "net_moment_μB_per_formula_unit": 2.33, "magnetisation_T": 0.19, "site_moments_μB": {"Co2": 2.98, "Co1": -2.96, "Co3": 2.99, "O9": 0.2, "O24": 0.06, "O3": 0.07, "O1": 0.09, "O10": 0.09, "O7": 0.14, "O5": -0.03, "O13": 0.13, "O23": 0.21, "O15": 0.13, "O14": 0.31, "O8": 0.24, "O17": 0.38, "O12": 0.1, "O16": 0.46, "O2": -0.15, "O11": 0.11, "O20": 0.27, "O21": 0.14}, "list_of_orders": [{"order": "spins opposed in all of the Co1–Co2 pairs at 4.51 Å, all of the Co1–Co3 pairs at 4.59 Å, none at 4.64 Å and all of the Co1–Co2 pairs at 5.58 Å", "energy_meV_per_magnetic_atom": -11.4}, {"order": "spins opposed in all of the Co1–Co2 pairs at 4.51 Å, all of the Co1–Co3 pairs at 4.59 Å, none at 4.64 Å and none of the Co1–Co2 pairs at 5.58 Å", "energy_meV_per_magnetic_atom": -11.3}, {"order": "the ground state's order (spins opposed in all of the Co1–Co2 pairs at 4.51 Å, all of the Co1–Co3 pairs at 4.59 Å, all at 4.64 Å and all of the Co1–Co2 pairs at 5.58 Å)", "energy_meV_per_magnetic_atom": -11.2}, {"order": "parallel spins", "energy_meV_per_magnetic_atom": 0}]}, "structure": {"cell": {"a": 7.982, "b": 8.011, "c": 8.853, "alpha": 116.29, "beta": 91.6, "gamma": 117.8}, "sites": [["Co", "1a", 0, 0, 0], ["Co", "1a", 0.2103, 0.3986, 0.5931], ["Co", "1a", 0.6797, 0.3714, 0.0879], ["S", "1a", 0.0875, 0.4833, 0.2812], ["S", "1a", 0.3049, 0.1728, 0.786], ["S", "1a", 0.3869, 0.1786, 0.2839], ["S", "1a", 0.5907, 0.9001, 0.7949], ["S", "1a", 0.7979, 0.8998, 0.2808], ["S", "1a", 0.8982, 0.4886, 0.7999], ["O", "1a", 0.0874, 0.5407, 0.7602], ["O", "1a", 0.1119, 0.3033, 0.1462], ["O", "1a", 0.1522, 0.5187, 0.4553], ["O", "1a", 0.1865, 0.0009, 0.1571], ["O", "1a", 0.1883, 0.0408, 0.8604], ["O", "1a", 0.1909, 0.673, 0.2664], ["O", "1a", 0.2118, 0.2799, 0.754], ["O", "1a", 0.3226, 0.034, 0.6194], ["O", "1a", 0.3555, 0.3042, 0.4566], ["O", "1a", 0.4707, 0.6747, 0.761], ["O", "1a", 0.4907, 0.3423, 0.229], ["O", "1a", 0.5011, 0.0954, 0.3124], ["O", "1a", 0.5063, 0.3521, 0.9174], ["O", "1a", 0.5437, 0.9168, 0.6413], ["O", "1a", 0.5532, 0.0444, 0.9465], ["O", "1a", 0.5945, 0.8061, 0.3009], ["O", "1a", 0.7273, 0.2895, 0.6457], ["O", "1a", 0.7961, 0.9316, 0.1301], ["O", "1a", 0.803, 0.9739, 0.8313], ["O", "1a", 0.8208, 0.7133, 0.2462], ["O", "1a", 0.8673, 0.3917, 0.2412], ["O", "1a", 0.8721, 0.6741, 0.8494], ["O", "1a", 0.8854, 0.4295, 0.9372], ["O", "1a", 0.9455, 0.0999, 0.4414]], "relaxed_in": "r²SCAN+U (U = 2.3 eV on Co)", "starting_structure": "a calculated one from the Materials Project"}, "ground_state": {"method": "r²SCAN+U", "program": "dft", "energy_above_hull_meV_per_atom": 141}, "notes_on_the_results": {"notes": ["By their coarse meshes of k-points, the list's energies can be several meV off.", "The crystal's relaxation began in space group R3 with 33 atoms in the primitive cell, and didn't keep that symmetry.", "The magnetic order is undecided, since the lowest states are too close to rank with confidence. One of them has opposed spins and no net moment, and the values are for another. Spins are opposed in all of the Co1–Co2 pairs at 4.50 Å and in all of the Co1–Co3 pairs at 4.60 Å.", "This is the lowest state found from 33 collinear starts. The list's distances and energies, per Co, are from rougher runs with fewer k-points, on the structure relaxed from parallel spins. With the two compared states relaxed and with the full k-points, this state lies 15.3 meV per Co below parallel spins. The order that is lowest in the list has no final run to set against this one, so the pattern of the opposed spins is in doubt. The list leaves out further states, from −10.3 up.", "The electrons with a U may settle in several states, and this is the lowest that a search found in this cell. The orbitals with a U have less symmetry than the starting structure, and the atoms were free to follow."]}}